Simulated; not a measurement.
{"formula": "YbSe", "space_group": "Fm-3m", "property": "the elastic constants, and the bulk, shear and Young's moduli", "method": {"name": "small strains, starting from the crystal as relaxed in optB88-vdW", "program": "VASP 6.6.1", "run_in": "optB88-vdW", "as_run": ["VASP strained the relaxed crystal, in optB88-vdW."], "in_general": "The cell is strained slightly along each independent direction, its atoms are relaxed, and the elastic constants are read from the stresses, in the ground state's own method and magnetic order. The moduli are Hill's means for a dense polycrystal at 0 K. They say how a perfect crystal gives at first, and nothing of when it yields or breaks. Our DFT code, VASP or ABINIT gives the forces and stresses, and our own scripts fit the constants to them. Outside our DFT code they also relax the atoms, and they correct VASP's stress for its cutoff."}, "notes": ["VASP strained the relaxed crystal, in optB88-vdW."], "values": {"bulk_modulus_in_GPa": 55, "shear_modulus_in_GPa": 41, "Young's_modulus_in_GPa": 98}, "structure": {"cell": {"a": 5.835}, "sites": [["Yb", "4a", 0, 0, 0], ["Se", "4b", 0.5, 0.5, 0.5]], "relaxed_in": "optB88-vdW", "starting_structure": "a measured one from the Crystallography Open Database"}, "notes_on_the_results": {"notes": ["Elastic constants in GPa (atoms relaxed under strains of about 2%): C₁₁ = 145, C₁₂ = 10.8, C₄₄ = 29.0.", "A polycrystal, by Hill's mean: bulk modulus 55.5 GPa, shear modulus 40.9 GPa, Young's modulus 98.4 GPa, Poisson's ratio 0.20."]}, "run_times": {"this_calculation": ["The learned potential PET-OMat, finite-difference Hessian to precondition DFT's relaxation, 2 runs (2 atoms): 1 s each on 4 vCPUs (AMD EPYC).", "VASP, optB88-vdW relaxation in a fixed cell for the elastic constants, 2 runs (2 atoms, 20×20×20 k-mesh, 1 step): 2.5 to 3.4 min each on 16 vCPUs (AMD EPYC).", "Together these used 96 vCPU-minutes."]}}